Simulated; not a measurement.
{"subject": "A step of wet etching: the Ti–N bond of TiF₃–NH₂, attacked in water by OH⁻, with 3 further water molecules", "context": "The cluster is a free molecule that stands for one site of the oxidised surface of a nitride of Ti, with no lattice to hold it. A metal starts with at most four neighbours here, fewer than it has in many solids, and so may react far more easily than its film. Its levels include its uptake of water, which is taken to be fast, so they aren't like for like with a nonmetal's. It can take up only the case's own few waters, which it shares with any second metal, so it may still have too few. The etchant is met in TMAH, KOH and ammonia baths. Clusters and etchants are crossed systematically, so this needn't be a workable etch, and one step's rate isn't a film's etch rate.", "cluster_smiles": "[F][Ti:1]([F])([F])[NH2:2]", "etchant_smiles": "[OH-:3]", "numbered_atoms": "1 is the centre, 2 leaves it, and 3 or an atom like it attacks. Protons on N, O, S and halogens are free to move, so the names are of the starting forms.", "total_charge": -1, "method": {"search": "A learned potential (OrbMol-v2), with a correction for the solvent that we fitted to DFT, searched at random for the complexes, intermediates and saddles, with protons passing directly or by way of the other molecules. It kept only paths on which the named etchant breaks the named bond, though a water may bind the centre too, and which leave the cluster's other bonds whole. So an attack by another of the molecules, on another bond or on a capping group may be faster. Most of that search ran on a quicker network that we taught to copy the potential, which then refined the lowest. A second search tried more of the waters on each metal, and other ways of sharing them and their protons, at the minima and saddles of the likelier paths, and a third did so again at those that then seemed to decide the barrier. DFT converged those that seemed clearly lower, and ωB97M-V chose among them. B3LYP-D4 binds each of a metal's ligands about 10 kJ/mol more weakly than ωB97M-V. That, and its liking for H₃O⁺, were then allowed for in choosing those forms, the paths and the side wells. All structures are closed shells, so no path by way of radicals, or of the solid's own electrons and holes, was searched.", "structures_and_vibrations": "B3LYP-D4 in PySCF, in a C-PCM continuum of water with SMD's radii (but at least 2 Å for metals), then converged the lowest candidates, followed each saddle downhill to both its ends by relaxations in short steps, and gave the vibrations, by differences of its forces. Its basis is def2-SVP on H to F, and def2-TZVP on heavier atoms without the main groups' f functions, with diffuse functions on N, chalcogens and halogens. Every structure, vibration and energy here is from DFT or beyond. ", "energies": "Final energies are single points by PySCF, in the def2-TZVPD basis with density fitting, in SMD's continuum of water at 25 °C, with SMD18's radii for Br and I and at least 2 Å for each metal. Elements past Kr have def2's scalar-relativistic core potentials, and there is no other relativity, no spin–orbit coupling and no counterpoise correction. The second continuum is C-PCM, with 1.2 times the van der Waals radii (1.32 Å for H, and at least 2.4 Å for metals) and no surface tensions. The values in a vacuum are on the same structures. There most ions with two or more negative charges don't bind their last electrons, which only the basis holds in. CCSD(T) is a composite estimate of its basis limit in a vacuum, with ωB97M-V's solvation energy added: Hartree–Fock in quadruple zeta, MP2's correlation extrapolated from triple and quadruple zeta (both by PySCF), and Psi4's DLPNO-CCSD(T) less its local MP2 in triple zeta, with its normal cut-offs, but for a tight one on pairs and looser ones on triples. The bases are jun-cc-pV(n+d)Z for H, B to F and Al to Cl, cc-pwCVnZ for the d block, and aug-cc-pwCVnZ less its highest diffuse shell for the heavier p block, with core potentials from Cu on. The d block's outer cores and the heavier p block's d shells are correlated, and other cores are frozen. On 14 small reactions of ours, the local approximation was 0.014 eV (0.6% of their mean size) from canonical CCSD(T) on average, and at most 0.04 eV (3%), and bound every complex a little too weakly. ωB97M-V was repeated in def2-QZVPPD, as a check of the basis. Psi4 repeated ωB97M-V as a second code, with PCMSolver's IEF-PCM on the same spheres, in the median of five tilings. It began from PySCF's orbitals in a small basis, and took from PySCF SMD's surface tensions and any core potentials' integrals.", "charges_and_bond_orders": "Charges, Wiberg's bond orders (both in intrinsic atomic orbitals) and frontier levels are ωB97M-V's in SMD. Atoms are numbered by their lines in that point's own structure, and angles are in degrees.", "free_energies": "A free energy adds to each method's energy the zero-point and thermal terms of a rigid rotor and harmonic oscillator, with Grimme's free-rotor entropy for soft modes, at 1 mol/L. Each state is the lowest arrangement that was found for it, with no symmetry number or entropy of conformers, so values are for one bond. Changes of conformer and of hydrogen bonds, the moves of protons away from an intermediate's centre or within the reactants' and products' complexes, and a metal's uptake of water are all taken to be fast.", "barriers_and_rates": "The barrier is the largest rise in free energy along the path, from the separate reactants, their complex, or any intermediate that is reached before that rise's top. B3LYP-D4, with estimated thermal terms, judges which minima off the path are so reached. But where such a minimum seemed deep enough to raise the barrier, and its way in lay within about 30 kJ/mol of that top, ωB97M-V at 25 °C settles it for all methods. Every method's barrier is along the path that is lowest by ωB97M-V, which needn't be its own lowest. Rates are Eyring's, with no tunnelling or recrossing. The continuum is that of pure water at 25 °C at every temperature, which is a rough stand-in for a hot or concentrated bath, and its own entropy is counted in the energy. Bringing molecules together costs a gas's entropy here, so a barrier from the separate reactants probably grows too fast with temperature, by roughly 15 kJ/mol in 100 K, and these rates give no reliable activation energy."}, "known_errors": "These calculations missed their check against measurements, in every method. On 31 measured rates of molecules in water, ωB97M-V's barriers are 13 kJ/mol (17%) off on average, which is over a hundredfold in rate. It orders 49 of 53 clearly different pairs of molecules' rates rightly, but its differences are about as far off as the measured ones are large. Against 19 etch rates of Si, Ge and their compounds, each taken as one site's barrier, it's 27 kJ/mol (30%) off, and orders only 16 of 21 clear pairs rightly, so it doesn't predict selectivities. Its 22 activation energies are 30 kJ/mol (51%) too low on average. No molecule tested an oxidation, fluoride's attack on Si, or any bond of Si or Ge but Si–O, and nothing tested HfO₂, ZrO₂, a low-k film or any III–V compound but AlN. For metals, ωB97M-V's barriers are 15 kJ/mol (29%) too low on average for eight exchanges on dissolved Al and Ga. Against nine etch rates of metals' oxides they are 44 (54%) too low, and order only 8 of 14 clear pairs rightly. Water's own path also runs in such a bath, so a barrier above water's doesn't mean that this etchant slows the step. In our own tests, three new searches in place of the one, with an earlier and less thorough way of following them up, moved 102 barriers by 4 kJ/mol (6%) on average, 13 of them by over 10, and by at most 26. Converging and vibrating the structures again in a triple-zeta basis on every atom moved 21 smaller cases' barriers by 1.2 kJ/mol (1.4%) on average, and by at most 4. The forces leave out the grid's response. Adding it, on a finer grid, moved 34 structures' free energies by 0.3 kJ/mol on average (0.4% of a typical barrier), and by at most 3.", "separate_reactants": {"about": "The zero of every level is the cluster alone at 1 mol/L, and the etchant together with its waters at 1 mol/L, each in the continuum. Its metal has taken up no more water there, so the other levels include any that it then binds.", "cluster": {"centre": "Ti2", "centre's_charge": 1.67, "centre's_neighbours": [{"atoms": "Ti2–N1", "group": "NH₂, which leaves", "length_ang": 1.842, "bond_order": 1.2, "charge": -0.86, "hydrogen_bonds_accepted": 0}, {"atoms": "Ti2–F3", "group": "F", "length_ang": 1.781, "bond_order": 0.84, "charge": -0.48, "hydrogen_bonds_accepted": 0, "angle_from_the_leaving_atom": 108}, {"atoms": "Ti2–F4", "group": "F", "length_ang": 1.782, "bond_order": 0.84, "charge": -0.48, "hydrogen_bonds_accepted": 0, "angle_from_the_leaving_atom": 108}, {"atoms": "Ti2–F5", "group": "F", "length_ang": 1.799, "bond_order": 0.78, "charge": -0.51, "hydrogen_bonds_accepted": 0, "angle_from_the_leaving_atom": 109}], "highest_filled_eV": -10.51, "lowest_empty_eV": 0.064}, "etchant_with_its_waters": {"molecules": "OH⁻ + 3 H₂O", "highest_filled_eV": -9.85}}, "mechanism": "hydrolysis, in which the metal's uptake of water isn't counted as a step of its own", "lowest_path_found": [{"point": "the reactants' complex", "molecules": "TiH₃NOF₃⁻ + 3 H₂O", "free_energy_at_25_C_kJ_per_mol": {"ωB97M-V": -153.2, "PBE0-D3(BJ)": -143.4, "r²SCAN-D4": -150.6, "LC-ωPBE-D3(BJ)": -148.5, "CCSD(T)": -183.3, "ωB97M-V in C-PCM": -162.4}, "energy_without_thermal_terms_by_ωB97M-V_kJ_per_mol": -239.0, "centre": "Ti2", "centre's_charge": 1.5, "centre's_neighbours": [{"atoms": "Ti2–N5", "group": "NH₃, which leaves", "length_ang": 2.213, "bond_order": 0.36, "charge": -0.79, "hydrogen_bonds_accepted": 0}, {"atoms": "Ti2–F1", "group": "F", "length_ang": 1.896, "bond_order": 0.56, "charge": -0.6, "hydrogen_bonds_accepted": 1, "angle_from_the_leaving_atom": 82}, {"atoms": "Ti2–F3", "group": "F", "length_ang": 1.869, "bond_order": 0.63, "charge": -0.6, "hydrogen_bonds_accepted": 0, "angle_from_the_leaving_atom": 83}, {"atoms": "Ti2–F4", "group": "F", "length_ang": 1.903, "bond_order": 0.56, "charge": -0.59, "hydrogen_bonds_accepted": 1, "angle_from_the_leaving_atom": 157}, {"atoms": "Ti2–O6", "group": "O", "length_ang": 1.666, "bond_order": 1.74, "charge": -0.75, "hydrogen_bonds_accepted": 1, "angle_from_the_leaving_atom": 98}]}, {"point": "saddle 1", "what": "Between the two ends of its descents, Ti2–N5 breaks.", "unstable_mode_per_cm": "152i", "that_mode_mostly_changes": ["Ti2–N5"], "free_energy_at_25_C_kJ_per_mol": {"ωB97M-V": -124.0, "PBE0-D3(BJ)": -109.9, "r²SCAN-D4": -122.1, "LC-ωPBE-D3(BJ)": -116.4, "CCSD(T)": -149.0, "ωB97M-V in C-PCM": -139.8}, "energy_without_thermal_terms_by_ωB97M-V_kJ_per_mol": -207.4, "centre": "Ti2", "centre's_charge": 1.48, "centre's_neighbours": [{"atoms": "Ti2–N5", "group": "NH₃, which leaves", "length_ang": 2.937, "bond_order": 0.07, "charge": -0.85, "hydrogen_bonds_accepted": 1}, {"atoms": "Ti2–F1", "group": "F", "length_ang": 1.878, "bond_order": 0.62, "charge": -0.61, "hydrogen_bonds_accepted": 0, "angle_from_the_leaving_atom": 89}, {"atoms": "Ti2–F3", "group": "F", "length_ang": 1.888, "bond_order": 0.59, "charge": -0.63, "hydrogen_bonds_accepted": 0, "angle_from_the_leaving_atom": 76}, {"atoms": "Ti2–F4", "group": "F", "length_ang": 1.888, "bond_order": 0.59, "charge": -0.63, "hydrogen_bonds_accepted": 0, "angle_from_the_leaving_atom": 75}, {"atoms": "Ti2–O6", "group": "O", "length_ang": 1.674, "bond_order": 1.71, "charge": -0.76, "hydrogen_bonds_accepted": 1, "angle_from_the_leaving_atom": 165}, {"atoms": "Ti2–O7", "group": "OH₂", "length_ang": 2.157, "bond_order": 0.3, "charge": -0.74, "hydrogen_bonds_accepted": 0, "angle_from_the_leaving_atom": 67}]}, {"point": "the products' complex", "molecules": "TiHO₂F₃²⁻ + NH₄⁺ + 2 H₂O", "free_energy_at_25_C_kJ_per_mol": {"ωB97M-V": -142.7, "PBE0-D3(BJ)": -137.0, "r²SCAN-D4": -148.3, "LC-ωPBE-D3(BJ)": -138.8, "CCSD(T)": -162.1, "ωB97M-V in C-PCM": -152.7}, "energy_without_thermal_terms_by_ωB97M-V_kJ_per_mol": -230.2, "centre": "Ti2", "centre's_charge": 1.5, "centre's_neighbours": [{"atoms": "Ti2–N5", "group": "NH₄, which leaves", "length_ang": 3.876, "bond_order": 0, "charge": -0.63, "hydrogen_bonds_accepted": 0}, {"atoms": "Ti2–F1", "group": "F", "length_ang": 1.935, "bond_order": 0.51, "charge": -0.62, "hydrogen_bonds_accepted": 1}, {"atoms": "Ti2–F3", "group": "F", "length_ang": 1.905, "bond_order": 0.57, "charge": -0.64, "hydrogen_bonds_accepted": 0}, {"atoms": "Ti2–F4", "group": "F", "length_ang": 1.898, "bond_order": 0.58, "charge": -0.63, "hydrogen_bonds_accepted": 0}, {"atoms": "Ti2–O6", "group": "O", "length_ang": 1.685, "bond_order": 1.63, "charge": -0.81, "hydrogen_bonds_accepted": 1}, {"atoms": "Ti2–O8", "group": "OH", "length_ang": 1.978, "bond_order": 0.56, "charge": -0.91, "hydrogen_bonds_accepted": 1}]}], "barrier": {"at_25_C_kJ_per_mol": {"ωB97M-V": 29.1, "PBE0-D3(BJ)": 33.5, "r²SCAN-D4": 28.5, "LC-ωPBE-D3(BJ)": 32.0, "CCSD(T)": 34.4, "ωB97M-V in C-PCM": 22.6}, "range_over_the_methods_kJ_per_mol": 11.8, "that_range_as_percent_of_ωB97M-V's_barrier": 40, "by_ωB97M-V_it_runs": "from the reactants' complex to saddle 1", "its_parts_by_ωB97M-V_kJ_per_mol": {"energy_in_a_vacuum": 57.9, "the_continuum": -26.3, "zero_point_energy": -4.1, "thermal_enthalpy": -1.1, "minus_T_times_entropy": 2.7}, "the_same_rise_by_the_structures'_B3LYP-D4_kJ_per_mol": 32.2, "the_same_rise_in_repeats_kJ_per_mol": {"ωB97M-V/def2-QZVPPD": 29.9, "ωB97M-V by Psi4": 29.2}}, "rates": [{"celsius": 25, "barrier_by_ωB97M-V_kJ_per_mol": 29.1, "log10_of_the_rate_per_second_with_1_mol_per_L_of_etchant": {"ωB97M-V": 7.7, "PBE0-D3(BJ)": 6.9, "r²SCAN-D4": 7.8, "LC-ωPBE-D3(BJ)": 7.2, "CCSD(T)": 6.8, "ωB97M-V in C-PCM": 8.8}}, {"celsius": 80, "barrier_by_ωB97M-V_kJ_per_mol": 29.6, "log10_of_the_rate_per_second_with_1_mol_per_L_of_etchant": {"ωB97M-V": 8.5, "PBE0-D3(BJ)": 7.8, "r²SCAN-D4": 8.6, "LC-ωPBE-D3(BJ)": 8.1, "CCSD(T)": 7.7, "ωB97M-V in C-PCM": 9.5}}], "net_reaction": {"about": "That bond's reaction with the neutral reagent, between separate molecules in the continuum with no explicit water, each at 1 mol/L but for water, which is pure. Against eight measured equilibria, ωB97M-V's net reactions are 28 kJ/mol (109%) too favourable for the four in which HF replaces a borate's OH, and 6 (47%) off on average for the rest.", "smiles": "O + [NH2][Ti]([F])([F])[F] >> N + [OH][Ti]([F])([F])[F]", "free_energy_at_25_C_kJ_per_mol": {"ωB97M-V": -52.6, "PBE0-D3(BJ)": -50.9, "r²SCAN-D4": -56.4, "LC-ωPBE-D3(BJ)": -54.0, "CCSD(T)": -49.8, "ωB97M-V in C-PCM": -54.3}, "energy_without_thermal_terms_by_ωB97M-V_kJ_per_mol": -44.9}, "starts_in_the_search": 11248, "series": ["MF₃–NH₂, in which what changes is the element M", "TiF₃–NH₂ with each etchant"], "structures_ang": {"the separate cluster": ["N 1.036 0.097 -0.439", "Ti -0.671 -0.037 0.241", "F -1.174 1.593 0.752", "F -1.703 -0.790 -1.002", "F -0.643 -1.096 1.694", "H 1.429 -0.546 -1.132", "H 1.726 0.779 -0.114"], "the reactants' complex": ["F 1.014 0.879 0.692", "Ti -0.356 1.267 -0.561", "F -1.033 2.713 -1.533", "F 0.839 0.835 -1.978", "N -1.158 2.403 1.161", "O -1.471 0.029 -0.545", "O 1.599 -1.804 0.900", "O -1.096 -2.438 0.545", "O 2.157 -1.583 -1.870", "H -1.153 1.850 2.022", "H -2.119 2.717 1.008", "H -1.284 -1.564 0.118", "H 1.483 -0.831 0.930", "H 0.674 -2.135 0.822", "H -0.600 3.242 1.347", "H -1.232 -3.093 -0.156", "H 1.707 -0.721 -1.991", "H 2.030 -1.765 -0.912"], "saddle 1": ["F -2.492 1.768 -0.603", "Ti -1.121 0.793 0.232", "F -0.826 2.207 1.446", "F -0.745 -0.091 -1.393", "N 0.847 2.510 -1.111", "O -1.888 -0.387 1.138", "O 0.921 0.300 0.717", "O -1.063 -2.953 0.878", "O 1.436 -2.235 0.063", "H 1.377 2.235 -1.942", "H -0.003 2.961 -1.460", "H 0.557 -2.600 0.345", "H 1.386 3.248 -0.651", "H 1.349 0.936 0.105", "H -1.598 -3.367 0.184", "H -1.427 -2.033 0.971", "H 2.089 -2.670 0.634", "H 1.200 -0.621 0.447"], "the products' complex": ["F 0.003 0.007 1.972", "Ti 1.716 0.115 1.078", "F 3.518 -0.398 0.737", "F 2.347 1.015 2.626", "N -1.024 -1.584 -1.073", "O 1.409 1.256 -0.123", "O -2.181 0.509 0.470", "O 1.229 -1.672 0.384", "O -0.822 2.327 -1.128", "H -0.839 -1.288 -2.037", "H -1.527 -2.476 -1.090", "H -0.101 -1.680 -0.535", "H -1.457 0.351 1.119", "H -1.826 1.238 -0.091", "H -1.599 -0.856 -0.590", "H 1.959 -2.099 -0.089", "H 0.043 1.978 -0.770", "H -0.849 3.258 -0.860"]}, "run_times": ["search by a learned potential (OrbMol-v2) plus a model of solvation, 5 runs (11 to 18 atoms): 147 to 1,151 s each on 16 vCPUs (AMD EPYC).", "convergence of saddles, with the descents to their ends, by B3LYP-D4 in C-PCM water, in PySCF (18 atoms): 386 s on 8 vCPUs (AMD EPYC).", "relaxation of the lowest candidates by B3LYP-D4 in C-PCM water, in PySCF, 3 runs (18 atoms): 130 to 276 s each on 8 vCPUs (AMD EPYC, Intel Xeon).", "vibrations by B3LYP-D4 in C-PCM water, in PySCF, 3 runs (18 atoms): 244 to 351 s each on 16 vCPUs (AMD EPYC, Intel Xeon).", "def2-TZVPD single points in PySCF, in four functionals in SMD water, and in ωB97M-V also in C-PCM and a vacuum, 9 runs (3 to 18 atoms): 14 to 598 s each on 4 vCPUs (AMD EPYC).", "search by a learned potential (OrbMol-v2) plus a model of solvation, 4 runs (3 to 7 atoms): 10 to 135 s each on 4 vCPUs (AMD EPYC).", "relaxation of the lowest candidates by B3LYP-D4 in C-PCM water, in PySCF, 5 runs (3 to 11 atoms): 17 to 108 s each on 4 vCPUs (AMD EPYC, Intel Xeon).", "vibrations by B3LYP-D4 in C-PCM water, in PySCF, 5 runs (3 to 11 atoms): 7 to 101 s each on 4 vCPUs (AMD EPYC).", "ωB97M-V/def2-QZVPPD single point in SMD water, in PySCF, 3 runs (18 atoms): 222 to 262 s each on 8 vCPUs (AMD EPYC, Intel Xeon).", "ωB97M-V/def2-QZVPPD single point in SMD water, in PySCF, 2 runs (7 to 11 atoms): 43 to 61 s each on 4 vCPUs (AMD EPYC)."]}